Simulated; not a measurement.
{"formula": "MnFe14Ga", "space_group": "Cmmm", "property": "surface energy and work function", "of": {"face": "(0 0 1)", "terminations": ["2 Fe, with 2 Fe at 0.08 Å and 4 Fe at 2.05 Å beneath it as cut", "MnFe2Ga, with 2 Fe at 2.01 Å beneath it as cut"]}, "method": {"name": "r²SCAN on a slab", "program": "dft", "known_error": "In our r²SCAN tests on four faces of Fe and Ni, work functions were 0.25 to 1.0 eV too low, and Fe's mean surface energy matched measurement; other magnets' are untested."}, "notes": ["The slab was started in the crystal's magnetic order, and no other was tried at the face.", "The surface stress is rough: in our test on one face of a metal, it went from 0.8 to 1.9 N/m with the mesh and the thickness.", "The moments are sizes, for each element's outermost atoms, however deep those lie. Each is within a sphere whose radius is about 0.4 of its atom's shortest bond, so a change in that bond at the face changes the value by that alone.", "The slab's two sides differ, so its energy and stress are their means, and any pair of numbers is in the order of the terminations.", "The slab is bare and stoichiometric. A learned potential (PET-OMat) chose its cut and starting positions, from which r²SCAN relaxed it, with its middle held. A reconstruction may have been missed, and no other thickness was tried.", "The remaining notes are on the crystal's structure and ground state.", "r²SCAN puts the magnetic metals Cr, Fe and Co too low in energy beside many of their compounds, so one that has been made can seem unstable, most of all where that element is among its competing phases.", "r²SCAN can give a metal moments that are too large, or that the real one lacks, and can choose the wrong order."], "structure": {"cell": {"a": 5.783, "b": 8.156, "c": 8.11}, "sites": [["Mn", "2a", 0, 0, 0], ["Fe", "2c", 0.5, 0, 0.5], ["Fe", "2d", 0, 0, 0.5], ["Fe", "4e", 0.25, 0.25, 0], ["Fe", "4f", 0.25, 0.25, 0.5], ["Fe", "8n", 0, 0.2484, 0.2476], ["Fe", "8o", 0.2501, 0, 0.2579], ["Ga", "2b", 0.5, 0, 0]], "relaxed_in": "r²SCAN", "starting_structure": "a calculated one from the Alexandria database", "slab": {"atoms": 32, "thickness_A": 16.2, "surface_cell": {"a": 5.0, "b": 5.0, "gamma": 109.3}}}, "values": {"mean_surface_energy_J_per_m2": 2.11, "work_function_eV": [4.81, 4.44], "mean_tensile_surface_stress_averaged_over_directions_N_per_m": 1.4, "outer_atoms_move_out_from_slab_middle_A": [{"Fe": -0.08}, {"Mn": 0.22, "Fe": -0.19, "Ga": 0.18}], "moment_within_spheres_of_topmost_atoms_μB": [{"Fe": 2.96, "Mn": 3.13}, {"Fe": 2.75, "Mn": 3.79}], "their_moment_within_spheres_in_the_crystal_μB": [{"Fe": 2.78, "Mn": 3.17}, {"Fe": 2.58, "Mn": 3.17}]}, "ground_state": {"method": "r²SCAN", "program": "dft", "energy_above_hull_meV_per_atom": 37, "magnetic_order": "ferromagnetic"}, "notes_on_the_results": {"notes": ["The cut breaks 33.9 Fe–Fe (2.47 to 2.92 Å), 17.0 Fe–Ga (2.54 to 2.87 Å) and 17.0 Mn–Fe (2.54 to 2.85 Å) bonds per nm², for the two new faces together."]}, "run_times": {"this_property": ["The learned potential PET-OMat, first guess at the structure, which DFT may not use (16 atoms): 11 s on 4 vCPUs (Intel Xeon).", "The learned potential PET-OMat, screening and relaxations of candidate slabs, 3 runs (at most 96 atoms): from 56 s (1 face) to 85 s (12 faces) on 16 vCPUs (AMD EPYC), summing to 3.7 min.", "r²SCAN relaxation in a fixed cell (32 atoms, 64 k-points, spin-polarised, cell with vacuum, 5 steps): 8 s on one H100 GPU.", "r²SCAN relaxation in a fixed cell, 2 runs (48 atoms, spin-polarised, cell with vacuum, 6 steps): 4.2 min (35 k-points) and 11 min (40 k-points) on 16 vCPUs (Intel Xeon).", "r²SCAN single point (32 atoms, 121 k-points, spin-polarised, cell with vacuum): 4.2 min on 4 vCPUs (AMD EPYC 9R45).", "r²SCAN single point, 3 runs (spin-polarised): from 89 s (16 atoms, 968 k-points) to 7.9 min (48 atoms, 77 k-points, cell with vacuum) on 16 vCPUs (Intel Xeon), summing to 12 min.", "r²SCAN single point, 2 runs (spin-polarised): 6 s (16 atoms, 1,120 k-points) and 9 s (48 atoms, 70 k-points, cell with vacuum) on one H100 GPU.", "Together these used 8.3 vCPU-hours and 23 s of an H100.", "These runs were for 3 cuts of its faces together."]}}